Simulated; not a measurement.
{"formula": "Rh3Pt3B2", "space_group": "Cmcm", "property": "optical response and colour of a metal", "method": {"name": "r²SCAN", "program": "dft", "known_error": "In our tests on 21 metals, its reflectance near 633 nm missed the measured one by 4 percentage points in the median, but by 19 to 28 in copper, TiN and AuAl₂, and in an earlier test by 38 in VN."}, "notes": ["The spectrum is that of independent particles, without local fields or spin–orbit coupling. The free electrons' damping isn't calculated, but taken as 0.1 eV. The transitions between bands are smeared by 0.1 eV, and their lifetimes, which would smooth peaks and dips, are left out.", "A reflectance is a flat surface's at normal incidence, and the colour is that of its mirror reflection in daylight. They and ε are means over polarisations. The film is free-standing and has that mean ε, and the sunlight is AM1.5G. The sphere is far smaller than the wavelength, and a value for a range is a mean over photon energy.", "The lowest plasmon is taken as the first energy at which ε₁ rises through zero with an ε₂ under 2, or under 5 if that zero is sharp. The strongest peak of energy loss can lie far higher. Over 8 eV ε₁ often grazes zero, so the plasmon can be many eV wide, and another zero could have counted. Its energy hasn't been tested against measurement."], "values": {"unscreened_plasma_energy_of_free_electrons_eV": 4.73, "least_unscreened_plasma_energy_over_polarisations_eV": 3.27, "polarisation_of_plasmon_and_onset": "along c", "lowest_plasmon_eV": 23.71, "interband_onset_eV": null, "reflectance_percent": {"450 nm": 57, "550 nm": 64, "633 nm": 69, "650 nm": 69}, "permittivity_at_633_nm": {"ε1": -13, "ε2": 23}, "interband_ε2": {"0.5 eV": 82, "0.75 eV": 67, "1 eV": 59, "1.25 eV": 54, "1.5 eV": 39, "2 eV": 22, "3 eV": 14, "5 eV": 8.5}, "plasmonic_quality_−ε1/ε2_at_633_nm": 0.58, "colour_CIELAB": {"L*": 84, "a*": 2, "b*": 7, "C*": 7}, "sunlight_absorbed_by_an_opaque_piece_percent": 31, "daylight_through_a_10_nm_film_percent": 21, "width_of_hyperbolic_range_eV": 0.0, "absorption_of_a_small_sphere_in_water_um2_per_um3": {"400 to 700 nm": 15, "700 to 1350 nm": 2.9}, "mean_interband_ε2_from_800_to_2500_nm": 59}, "structure": {"cell": {"a": 3.577, "b": 10.56, "c": 10.918}, "sites": [["Rh", "4c", 0, 0.1585, 0.25], ["Rh", "8f", 0, 0.1545, 0.5025], ["Pt", "4c", 0, 0.8502, 0.25], ["Pt", "8f", 0, 0.491, 0.6255], ["B", "8f", 0, 0.3091, 0.1161]], "relaxed_in": "r²SCAN", "starting_structure": "a calculated one from the Alexandria database"}, "ground_state": {"method": "r²SCAN", "program": "dft", "energy_above_hull_meV_per_atom": 54, "magnetic_order": "none"}, "notes_on_the_results": {"notes": ["The free electrons' plasma energy is 4.73 eV (3.8 along a, 3.3 along b and 6.5 along c). The plasmon is given for light polarised along c, where the crystal conducts best. That polarisation's ε₁ first rises through zero at 7.13 eV, but with an ε₂ of 4.6 that is too damped to count as a plasmon. With such a loss a zero counts only if its width is under a fifth of its energy, and this one's width is 3.82 eV. The lowest zero that is sharp, or has little loss, is the plasmon at 23.71 eV.", "For light polarised along c, the ε₂ of the transitions between bands is already over 1 at 0.3 eV, the lowest energy that is looked at, so no onset is given. A clear window, in which it stays under 1 just above the plasmon, is looked for only where the plasmon lies under 5 eV.", "At 633 nm, depending on the polarisation, it reflects 67% along a, 69% along b and 70% along c, a contrast of 4 points by the unrounded values.", "The absorption of a small sphere of it in water has no strong, clear peak between 0.5 and 5 eV, but rises to 60 μm² per μm³ by 5 eV. The sphere's plasmon needs ε₁ near −3.5 and a small ε₂.", "From 7.14 eV to 7.72 eV, ε₁ is negative for one polarisation and positive for another, and that is the widest of several such stretches. But to count as hyperbolic it has to be larger in size than ε₂ in both, and no such range is 0.05 eV wide. Within that stretch it comes nearest at 7.40 eV, where ε is −0.58 + 5.6i along a, −1.4 + 6.4i along b and 0.29 + 4.9i along c."]}, "run_times": {"this_property": ["r²SCAN single point with independent-particle optics (16 atoms, 288 k-points, 144-point k-mesh for the optics, 238 bands, k·p interpolation between the k-points): 3.1 min on 4 vCPUs (AMD EPYC)."]}}